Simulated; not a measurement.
{"formula": "MgGa2SiN4", "space_group": "I-42m", "property": "doping limits", "method": {"name": "r²SCAN supercells of the charged native defects, at one k-point, corrected for their size, and set against HSE06's band edges", "program": "VASP 6.6.1, with our DFT code for the band edges and the permittivity, and pydefect 0.10.1 for the correction", "known_error": "Where two crystals' limits differed by 0.75 eV or more, the one with the lower value had reached the higher measured carrier density in 26 of 26 p-type pairs, mostly against three oxides, and 36 of 47 n-type ones, and in wide gaps the limits can be too hopeful by 0.7 eV or more."}, "notes": ["The limits are from vacancies of Mg, Ga, Si and N; the vacancy of a whole SiN₄ ion; interstitial Mg, Ga, Si and N; the antisites N on Mg, N on Ga, N on Si, Mg on N, Ga on N, Ga on Mg, Si on N, Si on Mg, Si on Ga, Mg on Ga, Mg on Si and Ga on Si. Net charges are in brackets, with any spin. With its electrons paired, each is taken at its usual charges, or, if it has none, at growing charges of both signs, up to one that is too great for it, and beyond 4 only as far as its ions' full charges lead. Unpaired electrons are tried where one of those states has a level for them. A listed state needn't be the defect's stable one anywhere in the gap, and at a high charge may include carriers that the host traps beside it. No molecular ion was calculated as an interstitial. The supercell has 80 atoms, and its images lie 9.6 Å apart. There, at one mean-value k-point, away from Γ, VASP relaxed 151 defect structures with PBEsol, and then, with r²SCAN, each defect's best at each charge that it held. A relaxation stops, often at its first step in the second functional, once it is predicted to gain under 4 meV more in the first or 8 meV in the second, and that gain is counted. One that runs out of steps may have up to 50 meV left. The size correction (after Kumagai and Oba) uses a static permittivity of 8.8 to 9.5 by axis.", "A limit is the Fermi level at which the first of these native defects costs nothing, and says nothing of whether a dopant dissolves or is shallow.", "The remaining notes are on the crystal's structure and ground state.", "The gap in r²SCAN is typically 20 to 30% too narrow, by our tests."], "caution": "Some of these results are doubtful; see the notes after them.", "structure": {"cell": {"a": 4.538, "c": 8.505}, "sites": [["Mg", "2a", 0, 0, 0], ["Ga", "4d", 0, 0.5, 0.25], ["Si", "2b", 0, 0, 0.5], ["N", "8i", 0.2211, 0.2211, 0.3793]], "relaxed_in": "r²SCAN", "starting_structure": "a calculated one from the Alexandria database"}, "values": {"host_band_gap_eV": 4.19, "p_type_limit_above_valence_band_eV": 1.71, "n_type_limit_below_conduction_band_eV": 0.39, "growth_for_these_limits": "the best for each doping"}, "ground_state": {"method": "r²SCAN", "program": "our DFT code", "energy_above_hull_meV_per_atom": 29, "magnetic_order": "none"}, "notes_on_the_results": {"notes": ["Aligned by the mean electrostatic potential, HSE06's valence-band top lies 0.64 eV below r²SCAN's, and its conduction-band bottom 0.23 eV above r²SCAN's, whose gap is 3.32 eV with the supercell's settings. The chemical potentials are bounded by the crystal's competing phases, calculated in our DFT code with r²SCAN at 0 K, and by N₂ at 1000 K and 1 bar, with free energies from CODATA and the NIST-JANAF tables. Any lower form of its own formula is ignored. These energies put the crystal 29 meV per atom above its competing phases of other formulas, which is within the functional's error, so it is taken as level with them, which narrows the chemical potentials' range or fixes them.", "p-type limit: 1.71 eV, counted from the valence-band top into the gap. With the Fermi level there, Ga on Mg (+) costs nothing. This is with chemical potentials, counted from the elements at 0 K, of −0.85 eV for Mg, −0.28 eV for Ga, −2.57 eV for Si and −1.03 eV for N, in equilibrium with N₂ gas at 1000 K and 1 bar, solid GaN from the Materials Project, solid MgSiN₂ from the Materials Project and solid Mg₃N₂ from the Materials Project.", "In that growth, with the Fermi level at the valence-band top, the formation energies, in the order in which the donors would pin it, are −1.71 eV for Ga on Mg (+), −1.32 eV for Si on Ga (+), −1.81 eV for Si on Mg (2+), −0.86 eV for the N vacancy (3+), −0.46 eV for interstitial Mg (2+), −0.27 eV for the N vacancy (2+, spin 1/2), 0.03 eV for interstitial Ga (3+), 0.22 eV for interstitial Si (4+), 0.38 eV for Mg on N (4+, spin 1/2), 0.51 eV for Mg on N (3+), 0.79 eV for Ga on N (4+), 1.93 eV for the SiN₄ vacancy (7+, spin 1/2), 1.55 eV for Mg on N (5+), 2.85 eV for the SiN₄ vacancy (8+), 0.50 eV for the N vacancy (+), 2.91 eV for Si on N (5+), 2.04 eV for Ga on N (3+, spin 1/2), 3.68 eV for Si on N (4+, spin 1/2), 2.96 eV for interstitial N (3+), 3.44 eV for interstitial Si (3+, spin 1/2), 2.76 eV for interstitial Ga (2+, spin 1/2), 2.77 eV for Mg on N (2+, spin 1/2), 2.83 eV for interstitial N (2+, spin 1/2), 4.62 eV for Si on N (3+), 3.42 eV for Ga on N (2+), 6.40 eV for N on Mg (3+), 6.92 eV for N on Si (3+), 5.05 eV for N on Si (2+, spin 1/2), 5.38 eV for Si on N (2+, spin 1/2), 6.55 eV for N on Mg (2+, spin 1/2), 6.61 eV for N on Ga (2+), 3.51 eV for interstitial N (+, spin 1), 4.79 eV for Ga on N (+, spin 1/2), 5.53 eV for Mg on N (+), 5.65 eV for interstitial Ga (+), 5.72 eV for N on Si (+), 6.44 eV for Si on N (+), 6.78 eV for N on Mg (+) and 7.36 eV for N on Ga (+, spin 1/2). Where a defect costs more at a greater charge, by these energies it never takes that charge with the Fermi level in the gap. Ga on Mg (+) has 4 N at 1.98 Å, where Mg had 4 N at 2.06 Å.", "n-type limit: 0.39 eV, counted from the conduction-band bottom into the gap. With the Fermi level there, Mg on Ga (−) costs nothing. This is with chemical potentials, counted from the elements at 0 K, of −1.61 eV for Mg, 0.00 eV for Ga, −1.25 eV for Si and −1.31 eV for N, in equilibrium with elemental Ga, solid GaN from the Materials Project, solid MgSiN₂ from the Materials Project and solid Si₃N₄ from the Materials Project.", "In that growth, with the Fermi level at the conduction-band bottom, the formation energies, in the order in which the acceptors would pin it, are −0.39 eV for Mg on Ga (−), −0.03 eV for Ga on Si (−), 0.16 eV for the Mg vacancy (2−), 0.98 eV for Mg on Si (2−), 1.75 eV for the Ga vacancy (3−), 5.54 eV for the Si vacancy (4−), 4.37 eV for the N vacancy (3−), 3.25 eV for the Ga vacancy (2−, spin 1/2), 3.50 eV for the N vacancy (2−, spin 1/2), 5.81 eV for the Si vacancy (3−, spin 1/2), 7.83 eV for N on Ga (4−), 6.07 eV for N on Mg (3−), 6.26 eV for interstitial N (3−), 7.05 eV for N on Ga (3−, spin 1/2), 2.41 eV for the Mg vacancy (−, spin 1/2), 5.67 eV for Ga on N (2−), 5.74 eV for N on Mg (2−, spin 1/2), 5.98 eV for interstitial N (2−, spin 1/2), 3.07 eV for the N vacancy (−), 9.59 eV for N on Si (3−), 3.47 eV for Mg on Si (−, spin 1/2), 7.60 eV for N on Ga (2−), 8.85 eV for N on Si (2−, spin 1/2), 4.53 eV for interstitial N (−), 5.34 eV for Si on N (−), 5.56 eV for Ga on N (−, spin 1/2), 6.80 eV for N on Mg (−), 7.81 eV for N on Ga (−, spin 1/2), 8.73 eV for Mg on N (−) and 8.91 eV for N on Si (−). Where a defect costs more at a greater charge, by these energies it never takes that charge with the Fermi level in the gap. Mg on Ga (−) has 4 N at 2.04 Å, where Ga had 4 N at 1.95 Å.", "HSE06 often falls short in a gap this wide. DD-RSH-CAM, a hybrid whose exact exchange follows the crystal's screening in r²SCAN, puts the band edges 4.8 eV apart, by our DFT code and without spin–orbit coupling. With its edges in place of HSE06's, the same defects would give a p-type limit of 2.20 eV and an n-type limit of 0.53 eV. In our tests on four oxides and nitrides, published n-type limits lay within about 0.2 eV of DD-RSH-CAM's, and three p-type ones between the two hybrids'.", "N on Ga (4+), N on Ga (3+), Ga on N (6+), Ga on N (5+), Si on N (7+) and Si on N (6+) are left out, since each doesn't hold that charge here, and takes electrons from the valence band or from distant atoms. N on Mg (5−), N on Mg (4−), N on Ga (6−), N on Ga (5−), N on Si (5−), N on Si (4−), Mg on N (3−), Mg on N (2−), Ga on N (4−), Ga on N (3−), Ga on Mg (−), Ga on Si (3−), Ga on Si (2−), Si on N (3−) and Si on N (2−) are left out, since each doesn't hold that charge here, and gives electrons to the conduction band or to distant atoms. Whether a defect holds a charge was tested only in PBEsol or r²SCAN, so a state that is left out might be held with the Fermi level between r²SCAN's band edge and HSE06's. A hole or an electron in a wide orbital that is made of a band's own states is taken to move with that band's edge from r²SCAN to HSE06. The formation energies above include that change, which is 0.23 eV for interstitial Si (3+, spin 1/2) and 1.27 eV for N on Si (3+)."]}, "run_times": {"this_property": ["Our DFT code, r²SCAN single point (8 atoms, 5×5×5 k-mesh): 7 s on 4 vCPUs (AMD EPYC).", "Our DFT code, HSE06 single point with band energies (8 atoms, 75 k-points, bands at 3 k-points): 24 s on 16 vCPUs (AMD EPYC).", "Our DFT code, r²SCAN single point with band energies (8 atoms, 245 k-points, bands at 4 k-points): 8 s on 4 vCPUs (AMD EPYC).", "Our DFT code, r²SCAN DFPT Γ-point phonons, permittivity and Born charges with their ground state (8 atoms, 5×5×5 k-mesh, further k-points of its own for the field's response): 4 s on one H100 GPU.", "pydefect, finite-size charge corrections, 221 runs: 2 to 4 s each on 4 vCPUs, summing to 8.3 min.", "Our DFT code, r²SCAN DFPT permittivity and Born charges with their ground state (8 atoms, 5×5×5 k-mesh, further k-points of its own for the field's response): 12 s on 4 vCPUs (AMD EPYC).", "Our DFT code, RPA@r²SCAN dielectric matrix at one q-point with its ground state (8 atoms, 9 k-points, 786 empty bands, 150 eV screening cutoff): 14 s on 4 vCPUs (AMD EPYC).", "Our DFT code, DD-RSH-CAM single point (8 atoms, 75 k-points): 11 s on 16 vCPUs (Intel Xeon).", "Our DFT code, DD-RSH-CAM's screened stand-in single point with band energies (8 atoms, 75 k-points, bands at 3 k-points): 48 s on 16 vCPUs (Intel Xeon).", "Its runs, timed or not, include those on the perfect crystal, and any on an element, but not those behind its hull of competing phases."]}}